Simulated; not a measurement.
{"formula": "Ni2PtSn", "space_group": "Fm-3m", "property": "Bader charges", "method": {"name": "r²SCAN, with Bader's analysis of the density", "program": "our DFT code", "known_error": "In our tests on over 100 crystals, our DFT code's and VASP's mean charges of an element differed by 0.01 e in the median, and by about 0.3 e at most, in perchlorates, where our DFT code's match a calculation with all the electrons."}, "notes": ["A Bader charge is not an oxidation state: in a salt it's usually smaller, and in an alloy it also counts how the atoms share the space.", "Our own script averages the atoms' charges, and gives any maximum of the density on a bond between two like atoms of a non-metal or metalloid to those atoms.", "Electrons between the atoms, as in an electride, count as an atom's unless the density has a maximum there.", "The values leave out spin–orbit coupling."], "values": {"mean_charges_e": {"Ni": 0.03, "Pt": -0.78, "Sn": 0.71}, "mean_basin_volumes_Å3": {"Ni": 11.1, "Pt": 18.1, "Sn": 15.0}}, "structure": {"cell": {"a": 6.052}, "sites": [["Ni", "8c", 0.25, 0.25, 0.25], ["Pt", "4a", 0, 0, 0], ["Sn", "4b", 0.5, 0.5, 0.5]], "relaxed_in": "r²SCAN", "starting_structure": "a calculated one from the Alexandria database"}, "ground_state": {"method": "r²SCAN", "program": "our DFT code", "energy_above_hull_meV_per_atom": 117, "magnetic_order": "none"}, "notes_on_the_results": {"notes": ["The remaining notes are on the crystal's structure and ground state.", "Another structure of this formula, one from OQMD in space group P4/mmm, lies 77 meV per atom below the crystal."]}, "run_times": {"this_property": ["Our DFT code, r²SCAN single point with Bader charges (4 atoms, 16×16×16 k-mesh): 14 s on 4 vCPUs (AMD EPYC)."]}}